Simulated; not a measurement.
{"material": "amorphous SiO₂/largely crystalline HfO₂ with an oxide layer of 50% Sc and 50% Sr", "family": "dipole layers between amorphous silica and largely crystalline hafnia", "design": {"dopant": "Sr", "codopant": "Sc", "share": 50}, "added_cations_1e14_per_cm2": {"Sc": 3.63, "Sr": 3.63}, "method": "Learned potentials made this structure. NEP89 quenched the two films, and PET-MAD relaxed them, and then, with every mass set to 25 u, melted the middle of the stack at 5000 K, held it at 3200 K for 4.5 ps, cooled it to 1400 K in 9 ps and then to 100 K, and relaxed it. r²SCAN at 500 eV (PAW, Γ point, dipole correction) then relaxed it for up to 12 steps, towards 0.12 eV/Å. Atoms tagged 0 stayed where the potentials put them, and those tagged 2 moved as one body. The undoped stacks' and crystalline oxides' values were calculated beforehand in the DFT code, with the same PAW files. A threshold shift is the vacuum step of a blank, which is the same stack with a layer of HfO₂, less this stack's.", "check_against_measurements": "This method missed its check: for six elements, differences between mean shifts were 0.32 V off, where 0.25 was allowed and predicting no change gives 0.44. That supports a large change's direction, and not its size. The other quantities are unchecked. Measured with Sc alone, in other stacks: −0.05 V for a whole film of its oxide, with fixed charge taken out (Adachi et al., ECS Transactions 11(4), 157, 2007). Measured with Sr alone, in other stacks: the most negative of five caps of unknown dose (Kirsch et al., Applied Physics Letters, 2008), whose shifts were 0.25 to 0.6 V in size (Sivasubramani et al., VLSI Symposium 2007).", "limits": "There is no silicon channel, gate metal or fixed charge, and the layer was put at the interface by hand. The potentials have no explicit long-range electrostatics. PET-MAD's energies favour large dipoles more than r²SCAN's do, so it probably exaggerates differences between layers. The slab's free faces can set its gap. The melt's height is fixed by an assumed volume for each oxide, which the added thickness mostly repeats.", "note": "This is one small glass. Its step scatters from glass to glass by 0.6 to 1.2 V, depending on the layer, so only the mean of many is a prediction. A state's shares are as the DFT code divides it among the atoms, and another division would give other shares.", "zero_of_the_shifts": "The blank only adds HfO₂ to HfO₂, which should shift nothing, yet its vacuum step lies 0.26 ± 0.05 V from that of the stack with no layer, for an unknown cause. So the zero of these shifts is unsure by about that much, and those from the blank were mostly more negative than the measured ones.", "threshold_shift_of_all_cells_V": {"mean": -0.715, "standard_error": 0.079, "cells": 128, "mean_from_the_stack_with_no_layer": -0.45}, "r2SCAN": {"vacuum_step_hafnia_less_silica_eV": -1.893, "slab_gap_eV": 3.435, "highest_filled_state_shares": {"Si": 0.02, "O": 0.95, "Hf": 0.01, "Sc": 0.01, "Sr": 0.01}, "lowest_empty_state_shares": {"Si": 0.0, "O": 0.46, "Hf": 0.54, "Sc": 0.0, "Sr": 0.0}, "threshold_shift_V": 0.353, "largest_force_left_eV_per_angstrom": 0.094, "dopants": {"Sc": {"effective_coordination_number": 4.15, "oxygen_bond_angstrom": 2.026, "share_of_its_oxygens_on_Si": 0.73, "share_of_its_oxygens_on_Hf": 0.27}, "Sr": {"effective_coordination_number": 5.4, "oxygen_bond_angstrom": 2.512, "share_of_its_oxygens_on_Si": 0.52, "share_of_its_oxygens_on_Hf": 0.48}}, "Si_O_Si_bridges": 39, "oxygens_on_one_Si": 18, "O_O_bonds": 0}, "structure_from_the_learned_potentials": {"cell_angstrom": [10.5, 10.5, 29.0], "elements": "Si O Si O O O O Si Si Si O Si Si O O O O O Si O O O Si Si O O Si O O Si Si O Si O O O O O Si O O Si O O O O O Si Si O O O O Si Si O O O O O O Si Si O O O O Si O Si O O O Hf Hf O Hf Hf O Hf Hf O O O O O O O O O Hf Hf Hf O O O O O O O Hf Hf Hf Hf O O O O Hf O O O Hf O O Hf O O O O O Hf O O O O O Hf O O O O Hf O Hf Hf Hf Hf O O O O O Hf O Sc O O O O O Sc Sr O Sr O O Sr Sr Sc Sc O", "tags": "111110010000110110011101010101100001001110000101001011000001110010111011222111211211211111222111121211121212111112122212112122121112111112111221111111111111111111", "positions_angstrom": [[6.526, 5.796, 9.716], [9.789, 8.222, 13.189], [0.788, 3.71, 10.608], [5.386, 10.44, 11.86], [7.371, 0.175, 9.985], [4.228, 0.771, 6.017], [3.615, 0.023, 8.372], [10.235, 6.521, 10.17], [8.544, 1.323, 6.133], [1.654, 8.799, 6.637], [7.317, 7.693, 6.114], [6.32, 3.353, 6.169], [6.017, 6.749, 16.23], [6.895, 4.209, 9.529], [10.498, 6.438, 8.558], [8.908, 7.182, 10.842], [10.422, 2.356, 10.848], [3.289, 8.769, 6.468], [4.272, 9.977, 6.987], [7.179, 7.869, 13.019], [0.777, 0.146, 12.236], [7.52, 1.533, 12.246], [1.027, 1.058, 5.848], [5.75, 3.139, 9.189], [3.034, 5.487, 8.034], [5.681, 1.957, 10.249], [7.544, 6.204, 6.757], [0.932, 7.373, 10.817], [8.376, 9.32, 7.997], [6.478, 0.875, 11.147], [7.379, 2.114, 13.777], [3.107, 3.1, 7.143], [0.102, 6.146, 6.978], [7.594, 2.522, 5.584], [7.888, 10.376, 5.717], [6.539, 5.943, 11.302], [9.104, 5.886, 6.45], [1.35, 9.315, 8.179], [2.775, 3.295, 13.126], [9.894, 0.06, 9.806], [10.278, 4.971, 10.72], [2.081, 4.222, 7.678], [1.308, 1.248, 7.454], [0.946, 4.78, 6.671], [2.177, 1.953, 5.07], [1.624, 3.803, 12.02], [8.712, 1.345, 7.777], [8.613, 7.348, 12.497], [7.343, 9.203, 6.717], [6.665, 4.953, 6.176], [3.524, 2.046, 12.534], [1.139, 9.95, 5.59], [8.84, 2.313, 14.636], [3.828, 5.445, 9.44], [8.544, 0.18, 8.901], [5.803, 9.532, 7.109], [6.145, 2.661, 7.648], [0.892, 7.412, 6.329], [7.179, 6.339, 8.336], [6.781, 3.638, 13.748], [1.474, 3.719, 9.14], [0.382, 0.794, 10.842], [2.012, 0.276, 8.565], [4.918, 3.121, 5.332], [3.02, 5.891, 10.771], [10.025, 1.533, 5.488], [1.88, 0.763, 10.09], [2.362, 7.149, 11.558], [4.337, 3.9, 9.497], [3.613, 2.255, 5.843], [5.063, 6.424, 9.326], [2.967, 8.627, 11.627], [2.045, 9.673, 22.081], [9.051, 8.002, 23.211], [0.312, 5.565, 21.603], [7.23, 2.508, 17.446], [9.085, 2.59, 20.976], [9.003, 2.048, 16.651], [9.061, 4.576, 22.108], [3.654, 5.144, 18.239], [5.473, 8.017, 19.317], [7.302, 6.757, 23.339], [3.504, 4.505, 16.282], [7.299, 1.097, 20.772], [5.55, 1.61, 22.785], [3.306, 7.856, 15.539], [7.434, 8.943, 19.438], [5.393, 4.238, 18.349], [1.025, 5.482, 15.632], [9.485, 7.096, 17.542], [3.792, 0.274, 22.618], [7.294, 0.274, 22.63], [5.549, 8.01, 23.205], [3.762, 9.013, 19.808], [3.757, 3.742, 20.407], [6.482, 1.132, 14.677], [0.128, 9.045, 19.483], [3.804, 9.196, 23.921], [8.519, 0.138, 17.137], [9.052, 1.606, 22.801], [0.446, 0.535, 18.803], [2.98, 6.04, 14.868], [3.807, 0.455, 18.806], [3.812, 5.568, 21.601], [3.818, 6.449, 19.775], [2.051, 1.61, 22.783], [7.446, 6.168, 19.55], [2.041, 7.103, 21.404], [7.36, 4.478, 18.22], [3.799, 1.181, 20.832], [8.61, 5.844, 13.195], [5.472, 9.824, 18.192], [2.042, 2.678, 21.006], [5.562, 4.582, 22.098], [0.287, 3.619, 20.598], [0.291, 0.272, 22.628], [5.542, 7.102, 21.399], [3.802, 6.755, 23.342], [6.704, 8.153, 16.006], [0.297, 9.192, 23.93], [5.473, 1.661, 19.105], [7.161, 0.501, 18.701], [7.291, 9.195, 23.93], [9.153, 1.617, 19.058], [2.061, 4.58, 22.1], [0.302, 6.751, 23.348], [7.355, 3.645, 20.362], [7.317, 5.566, 21.601], [0.326, 1.09, 20.816], [9.374, 4.084, 17.446], [3.499, 1.388, 16.826], [5.551, 9.675, 22.069], [2.131, 2.788, 16.545], [5.079, 6.863, 17.633], [0.364, 5.576, 17.527], [9.055, 7.681, 19.399], [5.517, 2.634, 20.922], [2.048, 8.005, 23.21], [2.071, 1.678, 19.127], [0.774, 9.333, 15.233], [2.109, 9.776, 18.058], [9.055, 7.099, 21.403], [9.045, 9.669, 22.084], [1.999, 7.976, 19.418], [2.113, 6.755, 17.88], [1.139, 8.972, 13.332], [3.668, 4.572, 13.537], [2.029, 6.808, 13.145], [0.495, 1.625, 16.955], [3.071, 10.053, 13.933], [7.042, 5.5, 16.557], [3.36, 0.145, 12.045], [10.249, 4.304, 13.749], [1.902, 2.93, 14.528], [5.414, 3.07, 15.768], [1.824, 4.124, 18.112], [0.249, 6.277, 19.663], [5.589, 9.322, 14.106], [9.0, 8.609, 15.595], [6.576, 5.616, 13.203], [2.546, 9.627, 15.862], [5.252, 6.219, 14.861]]}, "structure_after_r2SCAN": {"cell_angstrom": [10.5, 10.5, 29.0], "elements": "Si O Si O O O O Si Si Si O Si Si O O O O O Si O O O Si Si O O Si O O Si Si O Si O O O O O Si O O Si O O O O O Si Si O O O O Si Si O O O O O O Si Si O O O O Si O Si O O O Hf Hf O Hf Hf O Hf Hf O O O O O O O O O Hf Hf Hf O O O O O O O Hf Hf Hf Hf O O O O Hf O O O Hf O O Hf O O O O O Hf O O O O O Hf O O O O Hf O Hf Hf Hf Hf O O O O O Hf O Sc O O O O O Sc Sr O Sr O O Sr Sr Sc Sc O", "tags": "111110010000110110011101010101100001001110000101001011000001110010111011222111211211211111222111121211121212111112122212112122121112111112111221111111111111111111", "positions_angstrom": [[6.526, 5.802, 9.699], [9.79, 8.406, 12.992], [0.751, 3.77, 10.547], [5.393, 10.468, 11.806], [7.329, 0.139, 9.924], [4.228, 0.771, 6.017], [3.615, 0.023, 8.372], [10.227, 6.597, 10.139], [8.544, 1.323, 6.133], [1.654, 8.799, 6.637], [7.317, 7.693, 6.114], [6.32, 3.353, 6.169], [6.088, 6.853, 16.014], [6.871, 4.208, 9.54], [10.498, 6.438, 8.558], [8.885, 7.268, 10.74], [10.346, 2.445, 10.782], [3.289, 8.769, 6.468], [4.272, 9.977, 6.987], [7.196, 7.982, 12.928], [0.757, 0.334, 12.226], [7.56, 1.575, 12.08], [1.027, 1.058, 5.848], [5.724, 3.155, 9.17], [3.034, 5.487, 8.034], [5.634, 1.938, 10.182], [7.544, 6.204, 6.757], [0.907, 7.497, 10.743], [8.376, 9.32, 7.997], [6.471, 0.884, 11.065], [7.478, 2.163, 13.6], [3.107, 3.1, 7.143], [0.102, 6.146, 6.978], [7.594, 2.522, 5.584], [7.888, 10.376, 5.717], [6.607, 6.0, 11.267], [9.104, 5.886, 6.45], [1.35, 9.315, 8.179], [2.845, 3.393, 12.982], [9.877, 0.088, 9.823], [10.294, 5.063, 10.747], [2.081, 4.222, 7.678], [1.308, 1.248, 7.454], [0.946, 4.78, 6.671], [2.177, 1.953, 5.07], [1.668, 3.816, 11.892], [8.712, 1.345, 7.777], [8.62, 7.484, 12.381], [7.343, 9.203, 6.717], [6.665, 4.953, 6.176], [3.67, 2.171, 12.433], [1.139, 9.95, 5.59], [8.974, 2.362, 14.36], [3.826, 5.471, 9.427], [8.544, 0.18, 8.901], [5.803, 9.532, 7.109], [6.145, 2.661, 7.648], [0.892, 7.412, 6.329], [7.179, 6.339, 8.336], [6.875, 3.684, 13.608], [1.435, 3.73, 9.101], [0.35, 0.898, 10.81], [2.012, 0.276, 8.565], [4.918, 3.121, 5.332], [2.976, 5.98, 10.698], [10.025, 1.533, 5.488], [1.854, 0.843, 10.061], [2.364, 7.29, 11.421], [4.321, 3.925, 9.517], [3.613, 2.255, 5.843], [5.067, 6.437, 9.333], [2.953, 8.774, 11.442], [2.124, 9.809, 21.752], [9.13, 8.137, 22.882], [0.391, 5.701, 21.274], [7.312, 2.593, 17.154], [9.169, 2.729, 20.658], [9.09, 2.148, 16.368], [9.14, 4.711, 21.779], [3.734, 5.232, 17.988], [5.549, 8.151, 19.009], [7.381, 6.892, 23.01], [3.572, 4.589, 16.056], [7.38, 1.22, 20.448], [5.628, 1.745, 22.456], [3.458, 8.011, 15.308], [7.503, 9.064, 19.144], [5.492, 4.34, 18.046], [1.109, 5.596, 15.374], [9.554, 7.206, 17.228], [3.871, 0.41, 22.289], [7.372, 0.409, 22.301], [5.628, 8.146, 22.876], [3.843, 9.138, 19.509], [3.833, 3.888, 20.063], [6.627, 1.178, 14.543], [0.18, 9.162, 19.179], [3.883, 9.332, 23.592], [8.679, 0.229, 16.931], [9.131, 1.741, 22.472], [0.492, 0.637, 18.489], [3.049, 6.186, 14.67], [3.885, 0.567, 18.518], [3.891, 5.704, 21.272], [3.874, 6.592, 19.476], [2.13, 1.745, 22.454], [7.546, 6.269, 19.232], [2.119, 7.239, 21.075], [7.453, 4.569, 17.909], [3.86, 1.331, 20.512], [8.681, 6.006, 13.133], [5.548, 9.953, 17.888], [2.114, 2.81, 20.664], [5.641, 4.718, 21.769], [0.362, 3.756, 20.282], [0.37, 0.407, 22.299], [5.621, 7.238, 21.07], [3.88, 6.89, 23.013], [6.759, 8.269, 15.864], [0.376, 9.327, 23.601], [5.542, 1.784, 18.797], [7.236, 0.618, 18.401], [7.37, 9.33, 23.601], [9.243, 1.793, 18.761], [2.14, 4.715, 21.771], [0.381, 6.887, 23.019], [7.433, 3.769, 20.05], [7.396, 5.702, 21.272], [0.419, 1.221, 20.491], [9.462, 4.176, 17.103], [3.586, 1.461, 16.554], [5.63, 9.81, 21.74], [2.207, 2.874, 16.357], [5.141, 6.938, 17.388], [0.435, 5.695, 17.237], [9.123, 7.807, 19.068], [5.595, 2.769, 20.588], [2.127, 8.141, 22.881], [2.14, 1.817, 18.779], [0.824, 9.358, 15.08], [2.175, 9.891, 17.807], [9.133, 7.234, 21.074], [9.124, 9.805, 21.755], [2.073, 8.096, 19.092], [2.198, 6.877, 17.567], [1.157, 9.095, 13.163], [3.694, 4.713, 13.349], [2.063, 6.974, 13.012], [0.568, 1.703, 16.656], [3.063, 10.195, 13.756], [7.135, 5.611, 16.271], [3.384, 0.284, 11.894], [10.299, 4.411, 13.561], [1.977, 3.012, 14.368], [5.433, 3.081, 15.532], [1.878, 4.258, 17.879], [0.325, 6.413, 19.342], [5.562, 9.375, 13.995], [9.007, 8.76, 15.324], [6.67, 5.683, 13.144], [2.591, 9.74, 15.649], [5.304, 6.333, 14.664]]}, "run_times": ["melt and quench of 2 cells with the learned potential PET-MAD, 64 runs (162 atoms): 1,805 to 4,701 s each on 4 vCPUs (AMD EPYC, Intel Xeon).", "r²SCAN relaxation, 128 runs (162 atoms): 118 to 1,779 s each on 16 vCPUs (AMD EPYC, Intel Xeon).", "HSE06 single point, 4 runs (162 atoms): 430 to 992 s each on 16 vCPUs (AMD EPYC, Intel Xeon)."]}